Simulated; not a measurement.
{"formula": "Na3ZrV2Se6", "space_group": "C2/m", "property": "band gap", "method": {"name": "HSE06, without phonons or spin–orbit coupling", "program": "dft", "known_error": "In our tests on 44 magnetic insulators of 3d metals, HSE06 missed the measured gap, mostly an edge of absorption, by 0.7 eV on average, and was usually too wide."}, "notes": ["Whether the gap is direct is judged in the zone of the magnetic cell, which is twice as large as the crystal's primitive cell and folds its bands.", "HSE06 can open a false gap in a magnetic chalcogenide, pnictide or intermetallic compound of V, Cr, Fe, Co or Ni that is really a metal, or make a real gap far too wide: in one of our tests three times the measured one.", "The remaining notes are on the crystal's structure and ground state.", "r²SCAN can choose the wrong magnetic order, or give one to a crystal that really has none."], "caution": "Some of these results are doubtful; see the notes after them.", "values": {"band_gap_eV": 1.24, "gap_type": "indirect", "least_direct_gap_eV": 1.31}, "structure": {"cell": {"a": 6.553, "b": 11.502, "c": 7.273, "beta": 107.7}, "sites": [["Na", "2a", 0, 0, 0], ["Na", "4g", 0, 0.3369, 0], ["Zr", "2d", 0, 0.5, 0.5], ["V", "4h", 0, 0.1721, 0.5], ["Se", "4i", 0.2287, 0, 0.7116], ["Se", "8j", 0.244, 0.3308, 0.7177]], "relaxed_in": "r²SCAN", "starting_structure": "a calculated one from the Alexandria database"}, "ground_state": {"method": "r²SCAN", "program": "dft", "energy_above_hull_meV_per_atom": 0, "band_gap_eV": 0.39, "magnetic_order": "antiferromagnetic"}, "notes_on_the_results": {"notes": ["HSE06's state is the lower of two that were found with the d or f orbitals filled differently, by 2 meV per atom.", "The remaining notes are on the crystal's structure and ground state.", "In its magnetic order, a distortion strains the crystal by up to 0.8% and shifts atoms by up to 0.09 Å, which is averaged out in the structure that is given."]}, "run_times": {"this_property": ["HSE06 single point with band energies, 2 runs (24 atoms, 18 k-points, bands at 7 k-points, spin-polarised): 90 s to 4.4 min each on 32 vCPUs (Intel Xeon).", "PBEsol+U single point, 2 runs (24 atoms, 6 k-points, spin-polarised): 26 to 54 s each on 4 vCPUs (Intel Xeon).", "PBEsol+U search for the lowest filling of the orbitals (24 atoms, 6 k-points, spin-polarised, light settings): 8.6 min on 4 vCPUs (Intel Xeon).", "Together these used 3.8 vCPU-hours."]}}